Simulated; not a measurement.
{"formula": "MgCu14Ga", "space_group": "Amm2", "property": "electric field gradients and quadrupole couplings", "method": {"name": "r²SCAN", "program": "dft", "known_error": "In our tests on 74 crystals, 83 quadrupole couplings of various elements lay typically 10% from the measured ones, and within 25% four times in five, though small ones can be far off."}, "caution": "Some of these results are doubtful; see the notes after them.", "structure": {"cell": {"a": 8.362, "b": 5.226, "c": 8.78}, "sites": [["Mg", "2a", 0, 0, 0], ["Cu", "2b", 0.5, 0, 0.1559], ["Cu", "2b", 0.5, 0, 0.655], ["Cu", "4c", 0.2493, 0, 0.3257], ["Cu", "4c", 0.2573, 0, 0.8254], ["Cu", "4d", 0, 0.2479, 0.7489], ["Cu", "4e", 0.5, 0.2478, 0.405], ["Cu", "8f", 0.2572, 0.2486, 0.578], ["Ga", "2a", 0, 0, 0.5012]], "relaxed_in": "r²SCAN", "starting_structure": "a calculated one from the Alexandria database"}, "values": {"sites": null}, "ground_state": {"method": "r²SCAN", "program": "dft", "energy_above_hull_meV_per_atom": 53, "magnetic_order": "none"}, "notes_on_the_results": {"notes": ["The gradients are for atoms at rest. Vzz is the tensor's principal value of largest size, in 10²¹ V/m², and η its asymmetry. C_Q is the size of eQVzz/h, for ⁶³Cu, which has spin 3/2 and Q = −220 mb (Stone, IAEA, INDC(NDS)-0833, 2021). A site's number counts its element's sites in the structure's order. None is given as a value, since a gradient at Cu didn't settle.", "The gradient at Cu1 didn't settle, since its Vzz of about +0.34 changes by 0.22 on a coarser mesh of k-points.", "The gradient at Cu2 didn't settle, since its Vzz of about −0.10 changes by 0.22 on a coarser mesh of k-points.", "The gradient at Cu3 didn't settle, since its Vzz of about +0.87 changes by 0.25 on a coarser mesh of k-points.", "At Cu4, Vzz = +1.10 along its bonds to Cu and Mg and η = 0.49, so ⁶³Cu has C_Q = 5.84 MHz and its NQR line at 3.04 MHz. A coarser mesh of k-points changes it by 17%.", "At Cu5, Vzz = +2.92 at 40° to its shortest bond (to Ga) and η = 0.81, so ⁶³Cu has C_Q = 15.5 MHz and its NQR line at 8.55 MHz.", "The gradient at Cu6 didn't settle, since its Vzz of about +0.25 changes by 0.22 on a coarser mesh of k-points.", "At Cu7, Vzz = +1.44 at 21° to its shortest bond (to Cu) and η = 0.85, so ⁶³Cu has C_Q = 7.69 MHz and its NQR line at 4.28 MHz. A coarser mesh of k-points changes it by 18%.", "By Löwdin's projections, Cu4's d orbitals hold 9.81 electrons, and dxy + dx²−y² − (dxz + dyz)/2 − dz² is 0.00, with z along the axis of Vzz; Cu5's d orbitals hold 9.79 electrons, and dxy + dx²−y² − (dxz + dyz)/2 − dz² is +0.02, with z along the axis of Vzz; Cu7's d orbitals hold 9.80 electrons, and dxy + dx²−y² − (dxz + dyz)/2 − dz² is +0.01, with z along the axis of Vzz. These counts move charge from anions to cations, so they compare only between sites with like neighbours, and to about 0.03 electron. A positive imbalance makes Vzz more positive, but uneven p orbitals, which aren't counted, often outweigh it.", "Vzz at other sites: Mg −0.21, Ga +0.77 (with η = 0.98, so of unsure sign).", "At another element's site that isn't called unsure, a coarser mesh of k-points may change the gradient by up to a quarter, or by 0.04 × 10²¹ V/m² where it is small."]}, "run_times": {"this_property": ["r²SCAN single point with electric field gradients, 2 runs (16 atoms): 59 s (500 k-points) and 98 s (960 k-points) on 16 vCPUs (Intel Xeon).", "r²SCAN single point (16 atoms, 1,080 k-points): 2.1 min on 16 vCPUs (Intel Xeon).", "Together these used 76 vCPU-minutes."]}}